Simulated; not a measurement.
{"property": "energy of a planar fault", "host": "BeO", "host_structure": "wurtzite", "fault": "I2 stacking fault on (0 0 0 1)", "condition": "−2% of biaxial strain", "series": ["The I2 stacking fault on (0 0 0 1) in wurtzite BeO, by biaxial strain"], "definition": "The energy is the excess over the perfect crystal, for each unit of the fault's area. The strain lies in the fault's plane, and the crystal is free along the normal.", "method": "r²SCAN, with plane waves and PAW, in a periodic cell of 44 atoms with no vacuum, and one fault in its 48 Å. The stacking defines the structure, so none was searched for. The atoms and the cell relaxed along the normal, keeping the threefold symmetry. The plane waves faded out smoothly about a cutoff of 540 eV, with Gaussian smearing of 0.01 eV, and energies are taken to zero width. It was relaxed on 10×10×1 (generalised) k-points, and its energy is on 17×17×1 (generalised). The DFT code's search for lower electronic states ran on each final structure, and included magnetic ones. HSE06, PBEsol and LDA repeated it as single points on r²SCAN's structures, at 510, 510 and 510 eV. The structures were scaled by 1.000 for PBEsol and 0.990 for LDA, which brings the pure host to that functional's own volume. HSE06 took the coarser mesh, and its energies add r²SCAN's change from that to the finer one. TASK gave band edges alone. There is no spin–orbit coupling, and no vibration or temperature. Neighbours are listed out to 2.00 Å, or to 1.22 times the nearest one's distance if that is more.", "known_errors": "Against measured intrinsic, I2 and single Shockley faults in 20 semiconductors, the median error was 10% (6 mJ/m²) in r²SCAN, 11% in HSE06, 18% in PBEsol and 29% in LDA. r²SCAN missed by a factor of 1.7 to 4.6 in ZnO, where it was low, and in GaN, InN, BeO, ZnS and ZnSe, where it was high. Other stackings' energies weren't checked. Cells half as long again moved 14 faults' energies by 1.2 mJ/m² (0.5%) on average, and at most by 9 (2.5%). The effect of strain or of carriers hasn't been checked against measurements.", "fault_energy_mJ_per_m2": {"r2SCAN": 55.0, "HSE06": 64.8, "PBEsol": 50.4, "LDA": 45.5}, "agreement": "The methods agree on the sign. They span 19.3, or 36% of their mean size.", "band_edges": {"about": "These are one-electron levels of the repeated cell, with no exciton. Each shift is from the perfect crystal's edge, aligned by the atoms' potentials midway between faults, and a narrowing over the gap means that the bands overlap. r²SCAN looked for the edges at the crystal's valleys and along lines of the plane's zone, and the other functionals took its best k-points, which are in the cell's first two reciprocal vectors. A share is a level's within 6 Å of a fault's middle, where 23% of the atoms lie. A level that the fault binds weakly or repels depends on the faults' spacing, and on the field that their steps of potential leave between them. A shift away from the gap comes from the repetition, and a lone fault has none. Against 12 measured falls of an exciton's energy at stacking faults, HSE06's narrowing had a median error of 23% (0.03 eV). It was within 15% for six of seven faults in 4H-SiC and 78% too large for the (4,1) fault, and 31 to 52% too small in GaN, ZnO and GaAs. Other boundaries' levels weren't checked. Cells half as long again moved five narrowings by 0.02 eV (14%) on average, and more than doubled 3C-SiC's, which is polar.", "HSE06": {"perfect_gap_eV": 9.871, "narrowing_eV": 0.408, "last_filled_level": {"shift_eV": 0.046, "share_near_a_fault": 0.3, "k_in_the_plane": [0.0, 0.0]}, "first_empty_level": {"shift_eV": -0.362, "share_near_a_fault": 0.99, "k_in_the_plane": [0.5, 0.0]}}, "r2SCAN": {"perfect_gap_eV": 8.852, "narrowing_eV": 0.312, "last_filled_level": {"shift_eV": 0.048, "share_near_a_fault": 0.31, "k_in_the_plane": [0.0, 0.0]}, "first_empty_level": {"shift_eV": -0.264, "share_near_a_fault": 0.98, "k_in_the_plane": [0.5, 0.0]}}, "TASK": {"perfect_gap_eV": 10.212, "narrowing_eV": 0.355, "last_filled_level": {"shift_eV": 0.057, "share_near_a_fault": 0.33, "k_in_the_plane": [0.0, 0.0]}, "first_empty_level": {"shift_eV": -0.298, "share_near_a_fault": 0.99, "k_in_the_plane": [0.5, 0.0]}}, "agreement_on_the_narrowing": "The methods agree on the sign. They span 0.096, or 27% of their mean size."}, "rise_in_an_electron's_potential_energy_across_the_fault_towards_the_cation_face_eV": {"r2SCAN": -0.209, "HSE06": -0.208, "PBEsol": -0.209, "LDA": -0.213}, "at_the_fault_r2SCAN": {"energy_for_each_cell_of_the_plane_meV": 20.7, "area_of_that_cell_ang2": 6.02, "on_the_coarser_mesh_mJ_per_m2": 55.0, "expansion_along_the_normal_ang": 0.006, "layers_by_cubic_or_hexagonal_stacking": "hhhhhhhhhhcchhhhhhhhhh", "nearest_inequivalent_atoms": [{"element": "O", "height_ang": -4.68, "stacking": "hexagonal", "neighbours_ang": "3 Be at 1.619, 1 Be at 1.649", "bader_charge_e": -1.75}, {"element": "Be", "height_ang": -4.13, "stacking": "hexagonal", "neighbours_ang": "3 O at 1.619, 1 O at 1.649", "bader_charge_e": 1.75}, {"element": "O", "height_ang": -2.48, "stacking": "hexagonal", "neighbours_ang": "3 Be at 1.618, 1 Be at 1.649", "bader_charge_e": -1.75}, {"element": "Be", "height_ang": -1.93, "stacking": "cubic", "neighbours_ang": "3 O at 1.618, 1 O at 1.652", "bader_charge_e": 1.75}, {"element": "O", "height_ang": -0.28, "stacking": "cubic", "neighbours_ang": "3 Be at 1.619, 1 Be at 1.652", "bader_charge_e": -1.75}, {"element": "Be", "height_ang": 0.27, "stacking": "cubic", "neighbours_ang": "3 O at 1.619, 1 O at 1.651", "bader_charge_e": 1.75}, {"element": "O", "height_ang": 1.93, "stacking": "cubic", "neighbours_ang": "3 Be at 1.620, 1 Be at 1.651", "bader_charge_e": -1.75}, {"element": "Be", "height_ang": 2.48, "stacking": "hexagonal", "neighbours_ang": "3 O at 1.620, 1 O at 1.649", "bader_charge_e": 1.75}, {"element": "O", "height_ang": 4.13, "stacking": "hexagonal", "neighbours_ang": "3 Be at 1.619, 1 Be at 1.649", "bader_charge_e": -1.75}, {"element": "Be", "height_ang": 4.68, "stacking": "hexagonal", "neighbours_ang": "3 O at 1.619, 1 O at 1.649", "bader_charge_e": 1.75}]}, "perfect_crystal_r2SCAN": {"space_group": "P6_3mc (186)", "unstrained_cell_to_which_the_indices_refer": {"a_ang": 2.691, "b_ang": 2.691, "c_ang": 4.371, "alpha": 90.0, "beta": 90.0, "gamma": 120.0}, "bulk_modulus_at_fixed_shape_and_sites_GPa": 225, "unstrained_gap_eV": 8.56, "stress_xx_yy_zz_GPa_tension_positive": [-12.2, -12.2, 0.0], "atoms": [{"element": "O", "neighbours_ang": "3 Be at 1.619, 1 Be at 1.650", "bader_charge_e": -1.75}, {"element": "Be", "neighbours_ang": "3 O at 1.619, 1 O at 1.650", "bader_charge_e": 1.75}]}, "structure_r2SCAN": {"space_group": "R3m (160)", "cell_ang": [[2.637, 0.0, 0.0], [1.319, 2.284, 0.0], [-1.319, -0.761, 48.407]], "atoms_ang": ["Be 0.000 0.000 -0.002", "O 0.000 0.000 1.647", "Be 2.637 1.522 2.198", "O 2.637 1.522 3.847", "Be 0.000 0.000 4.398", "O 0.000 0.000 6.047", "Be 2.637 1.522 6.598", "O 2.637 1.522 8.247", "Be 0.000 0.000 8.798", "O 0.000 0.000 10.447", "Be 2.637 1.522 10.998", "O 2.637 1.522 12.647", "Be 0.000 0.000 13.198", "O 0.000 0.000 14.847", "Be 2.637 1.522 15.398", "O 2.637 1.522 17.047", "Be 0.000 0.000 17.598", "O 0.000 0.000 19.247", "Be 2.637 1.522 19.798", "O 2.637 1.522 21.448", "Be 0.000 0.000 21.996", "O 0.000 0.000 23.648", "Be 1.319 0.761 24.200", "O 1.319 0.761 25.851", "Be 2.637 1.522 26.405", "O 2.637 1.522 28.053", "Be 1.319 0.761 28.604", "O 1.319 0.761 30.253", "Be 2.637 1.522 30.804", "O 2.637 1.522 32.453", "Be 1.319 0.761 33.004", "O 1.319 0.761 34.653", "Be 2.637 1.522 35.204", "O 2.637 1.522 36.853", "Be 1.319 0.761 37.404", "O 1.319 0.761 39.053", "Be 2.637 1.522 39.604", "O 2.637 1.522 41.254", "Be 1.319 0.761 41.804", "O 1.319 0.761 43.454", "Be 2.637 1.522 44.005", "O 2.637 1.522 45.654", "Be 1.319 0.761 46.205", "O 1.319 0.761 47.854"]}, "run_times": ["r²SCAN relaxation of the perfect crystal, in the DFT code (4 atoms): 10 s on 8 vCPUs (AMD EPYC).", "r²SCAN relaxation of a fault, with single points of it and of the perfect crystal, in the DFT code (44 atoms): 154 s on 16 vCPUs (Intel Xeon 6975P-C).", "HSE06 single points on r²SCAN's structures, in the DFT code (44 atoms): 608 s on 16 vCPUs (Intel Xeon).", "PBEsol search for the perfect crystal's volume, in the DFT code (4 atoms): 4 s on 8 vCPUs (AMD EPYC).", "PBEsol single points on r²SCAN's structures, in the DFT code (44 atoms): 91 s on 16 vCPUs (Intel Xeon).", "LDA search for the perfect crystal's volume, in the DFT code (4 atoms): 4 s on 8 vCPUs (AMD EPYC).", "LDA single points on r²SCAN's structures, in the DFT code (44 atoms): 37 s on 16 vCPUs (AMD EPYC).", "TASK single points on r²SCAN's structures, in the DFT code (44 atoms): 103 s on 16 vCPUs (Intel Xeon)."]}